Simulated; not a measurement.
{"formula": "Al8C3N4", "space_group": "R-3m", "property": "vacancy", "of": {"defect": "C vacancy", "site": ["C", "6c", 0, 0, 0.1901], "charge": 0}, "method": {"name": "r²SCAN supercell, relaxed in a fixed cell", "program": "dft", "known_error": "In 25 pure metals the vacancy's energy was 0.3 eV from the measured one on average and up to 1.1 eV off; no alloy or metallic compound was checked, and of magnetic compounds only two oxides, whose O vacancies were 0.3 and 0.9 eV too high."}, "notes": ["It is in a supercell of 105 atoms that repeats every 8.5 Å.", "Its cell was run without spin, so no moment was looked for. The defect shifts the Fermi level of so small a cell, so the energy can lie 0.5 eV above a lone defect's.", "In the compound the chemical potential of C is at most its element's, and wherever it is lower, the vacancy costs less by as much.", "An element's sites are numbered in the order in which the structure lists them."], "values": {"formation_energy_with_its_atom_put_in_its_element_eV": 0.06, "the_same_with_no_atom_moved_eV": 1.04, "element_as": "graphite (space group P6_3/mmc)", "change_of_net_moment_muB": null}, "structure": {"cell": {"a": 3.213, "c": 55.348}, "sites": [["Al", "6c", 0, 0, 0.0627], ["Al", "6c", 0, 0, 0.1501], ["Al", "6c", 0, 0, 0.2252], ["Al", "6c", 0, 0, 0.3158], ["C", "3a", 0, 0, 0], ["C", "6c", 0, 0, 0.1901], ["N", "6c", 0, 0, 0.0958], ["N", "6c", 0, 0, 0.2826]], "relaxed_in": "r²SCAN", "starting_structure": "a measured one from the Crystallography Open Database"}, "ground_state": {"method": "r²SCAN", "program": "dft", "energy_above_hull_meV_per_atom": 116, "magnetic_order": "none"}, "notes_on_the_results": {"notes": ["Of the sites that DFT relaxed, the cheapest is C2.", "Relaxing moves the nearest atoms: 5 Al by between 0.06 Å inwards and 0.42 Å outwards. The only distance that shortens by 0.4 Å or more, to under 3.6 Å, is Al–N, from 3.00 to 2.52 Å.", "A learned potential (PET-OMat) gave DFT its first guess, and found no other low minimum by pushing the atoms around this vacancy. From the undistorted crystal, DFT reached the same energy. A further site was relaxed only with that potential, which puts C1 higher, though it can misrank them."]}, "run_times": {"this_property": ["The learned potential PET-OMat, relaxations of a supercell with a vacancy (104 atoms, 2 defect positions): 73 s on 16 vCPUs (AMD EPYC).", "r²SCAN relaxation in a fixed cell, 3 runs (24 k-points): from 67 s (104 atoms, 5 steps) to 77 s (105 atoms, 5 steps) on 16 vCPUs (AMD EPYC), summing to 3.6 min.", "r²SCAN single point, 3 runs: from 22 s (15 atoms, 1,029 k-points) to 8.3 min (104 atoms, 147 k-points) on 16 vCPUs (AMD EPYC), summing to 9.3 min.", "r²SCAN single point (15 atoms, 168 k-points): 13 s on 4 vCPUs (AMD EPYC).", "Together these used 3.8 vCPU-hours.", "Its runs, timed or not, include those on the perfect crystal, but not any shared ones behind its element's energy."]}}